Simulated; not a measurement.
{"formula": "TiCoSn", "space_group": "F-43m", "property": "magnetic order and moments", "units": {"net spin moment": "μB per formula unit", "spin moment of Ti": "μB", "spin moment of Co": "μB"}, "notes": ["An atom's calculated moment is the spin within a sphere whose radius is about 0.4 of its shortest bond. That isn't what is measured: in an ionic crystal it leaves out part of the ion's spin, a tenth in one test. So no difference from a measured moment is worked out.", "A ground state's magnetic order is among collinear orders.", "A ground state's net spin moment is of the spins alone.", "A ground state's spin moment of Ti is of the spin within an atomic sphere.", "A ground state's spin moment of Co is of the spin within an atomic sphere.", "A hybrid's magnetic order is among a few collinear orders from r²SCAN's search.", "The starting structure is a calculated one from the Materials Project, with 3 atoms in the primitive cell.", "Each ground state has the lowest of a few collinear magnetic orders, which needn't be the real crystal's.", "A method without structure_from relaxed the crystal itself. Its time sums all of its runs on this crystal, with any search of magnetic orders. A method with structure_from starts from that ground state, whose runs its time leaves out, and so does one with relaxed_again_from, which then relaxes the crystal by its own method. Runs on elements and free atoms, which many crystals share, are mostly left out too. Machines differ, so like runs' times can differ severalfold. K-points are counted before symmetry."], "calculated": {"the local density approximation": [{"method": "LDA", "program": "our DFT code", "values": {"magnetic order": "none", "net spin moment": 0.0, "spin moment of Ti": 0.0, "spin moment of Co": 0.0}, "vCPU_hours": 0.27, "longest_run": "Our DFT code, LDA relaxation (3 atoms, 16×16×16 k-mesh, spin-polarised, 4 steps): 40 s on 4 vCPUs (Intel Xeon)"}], "GGAs": [{"method": "AM05", "program": "VASP 6.6.1", "values": {"magnetic order": "none", "net spin moment": 0.0, "spin moment of Ti": 0.0, "spin moment of Co": 0.0}}, {"method": "BLYP", "program": "our DFT code", "values": {"magnetic order": "ferromagnetic", "net spin moment": 0.78, "spin moment of Ti": 0.24, "spin moment of Co": 0.36}, "vCPU_hours": 0.94, "longest_run": "Our DFT code, BLYP single point (6 atoms, 2,048 k-points, spin-polarised): 4.5 min on 4 vCPUs (Intel Xeon)"}, {"method": "PBE", "program": "VASP 6.6.1", "values": {"magnetic order": "ferromagnetic", "net spin moment": 0.82, "spin moment of Ti": 0.26, "spin moment of Co": 0.35}}, {"method": "PBE", "program": "our DFT code", "values": {"magnetic order": "ferromagnetic", "net spin moment": 0.81, "spin moment of Ti": 0.26, "spin moment of Co": 0.34}, "vCPU_hours": 0.26, "longest_run": "Our DFT code, PBE single point (6 atoms, 432 k-points, spin-polarised, light settings): 28 s on 4 vCPUs (Intel Xeon)"}, {"method": "PBEsol", "program": "our DFT code", "qualified_as": {"magnetic order": "undecided"}, "values": {"magnetic order": "ferromagnetic", "net spin moment": 0.66, "spin moment of Ti": 0.2, "spin moment of Co": 0.27}, "vCPU_hours": 0.24, "longest_run": "Our DFT code, PBEsol single point with band energies (3 atoms, 16×16×16 k-mesh, bands at 145 k-points, spin-polarised): 28 s on 4 vCPUs (Intel Xeon)"}, {"method": "PBEsol", "program": "VASP 6.6.1", "values": {"magnetic order": "none", "net spin moment": 0.0, "spin moment of Ti": 0.0, "spin moment of Co": 0.0}}, {"method": "revPBE", "program": "our DFT code", "values": {"magnetic order": "ferromagnetic", "net spin moment": 0.87, "spin moment of Ti": 0.29, "spin moment of Co": 0.35}, "vCPU_hours": 0.95, "longest_run": "Our DFT code, revPBE relaxation (6 atoms, 2,048 k-points, spin-polarised, 4 steps): 2.2 min on 16 vCPUs (Intel Xeon)"}, {"method": "RPBE", "program": "our DFT code", "values": {"magnetic order": "ferromagnetic", "net spin moment": 0.88, "spin moment of Ti": 0.3, "spin moment of Co": 0.36}, "vCPU_hours": 0.43, "longest_run": "Our DFT code, RPBE single point (6 atoms, 2,048 k-points, spin-polarised): 84 s on 4 vCPUs (Intel Xeon)"}], "GGAs with dispersion forces": [{"method": "BEEF-vdW", "program": "VASP 6.6.1", "values": {"magnetic order": "ferromagnetic", "net spin moment": 0.91, "spin moment of Ti": 0.31, "spin moment of Co": 0.36}}, {"method": "optB86b-vdW", "program": "VASP 6.6.1", "values": {"magnetic order": "none", "net spin moment": 0.0, "spin moment of Ti": 0.0, "spin moment of Co": 0.0}}, {"method": "optB88-vdW", "program": "VASP 6.6.1", "values": {"magnetic order": "ferromagnetic", "net spin moment": 0.78, "spin moment of Ti": 0.26, "spin moment of Co": 0.32}}, {"method": "PBE+D3", "program": "our DFT code", "values": {"magnetic order": "ferromagnetic", "net spin moment": 0.77, "spin moment of Ti": 0.25, "spin moment of Co": 0.32}, "vCPU_hours": 0.22, "longest_run": "Our DFT code, PBE+D3 relaxation (3 atoms, 16×16×16 k-mesh, spin-polarised, 3 steps): 26 s on 4 vCPUs (Intel Xeon)"}, {"method": "rev-vdW-DF2", "program": "VASP 6.6.1", "values": {"magnetic order": "none", "net spin moment": 0.0, "spin moment of Ti": 0.0, "spin moment of Co": 0.0}}, {"method": "revPBE+D3", "program": "our DFT code", "values": {"magnetic order": "ferromagnetic", "net spin moment": 0.81, "spin moment of Ti": 0.27, "spin moment of Co": 0.31}, "vCPU_hours": 0.23, "longest_run": "Our DFT code, revPBE+D3 relaxation (3 atoms, 16×16×16 k-mesh, spin-polarised, 4 steps): 28 s on 4 vCPUs (Intel Xeon)"}, {"method": "rVV10", "program": "VASP 6.6.1", "values": {"magnetic order": "ferromagnetic", "net spin moment": 0.78, "spin moment of Ti": 0.24, "spin moment of Co": 0.34}}, {"method": "vdW-DF-cx", "program": "VASP 6.6.1", "values": {"magnetic order": "none", "net spin moment": 0.0, "spin moment of Ti": 0.0, "spin moment of Co": 0.0}}, {"method": "vdW-DF2", "program": "VASP 6.6.1", "qualified_as": {"magnetic order": "undecided"}, "values": {"magnetic order": "ferromagnetic", "net spin moment": 0.84, "spin moment of Ti": 0.28, "spin moment of Co": 0.35}}, {"method": "vdW-DF3-opt2", "program": "VASP 6.6.1", "values": {"magnetic order": "none", "net spin moment": 0.0, "spin moment of Ti": 0.0, "spin moment of Co": 0.0}}], "meta-GGAs": [{"method": "LAK", "program": "VASP 6.6.1", "qualified_as": {"magnetic order": "its energy against the other sort of order wasn't established"}, "values": {"magnetic order": "ferrimagnetic", "net spin moment": 0.02, "spin moment of Ti": 0.55, "spin moment of Co": 1.68}}, {"method": "r²SCAN", "program": "our DFT code", "qualified_as": {"magnetic order": "undecided"}, "notes": ["In our tests r²SCAN made most magnetic metals' net moments too large, a few by over half. A weak moment can be several times too large, and even a large one may not be real."], "values": {"magnetic order": "ferrimagnetic", "net spin moment": 0.56, "spin moment of Ti": 0.26, "spin moment of Co": 1.16}, "vCPU_hours": 0.96, "longest_run": "Our DFT code, r²SCAN single point (6 atoms, 432 k-points, spin-polarised, light settings): 91 s on 4 vCPUs (Intel Xeon)"}, {"method": "r²SCAN", "program": "VASP 6.6.1", "qualified_as": {"net spin moment": "in its own antiferromagnetic order"}, "notes": ["In our tests r²SCAN made most magnetic metals' net moments too large, a few by over half. A weak moment can be several times too large, and even a large one may not be real."], "values": {"magnetic order": "antiferromagnetic", "net spin moment": 0.0, "spin moment of Ti": 0.0, "spin moment of Co": 1.03}}, {"method": "r²SCAN+D3", "program": "our DFT code", "notes": ["In our tests, without D3, r²SCAN made most magnetic metals' net moments too large, a few by over half. A weak moment can be several times too large, and even a large one may not be real."], "values": {"magnetic order": "ferrimagnetic", "net spin moment": 0.54, "spin moment of Ti": 0.24, "spin moment of Co": 1.11}, "vCPU_hours": 2.9, "longest_run": "Our DFT code, r²SCAN+D3 single point, with its SCF unconverged (12 atoms, 6×6×6 k-mesh, spin-polarised, light settings): 8.8 min on 4 vCPUs (Intel Xeon)"}, {"method": "r²SCAN+D4", "program": "our DFT code", "qualified_as": {"net spin moment": "in its own antiferromagnetic order"}, "notes": ["In our tests, without D4, r²SCAN made most magnetic metals' net moments too large, a few by over half. A weak moment can be several times too large, and even a large one may not be real."], "values": {"magnetic order": "antiferromagnetic", "net spin moment": 0.0, "spin moment of Ti": 0.0, "spin moment of Co": 0.98}, "vCPU_hours": 0.59, "longest_run": "Our DFT code, r²SCAN+D4 single point (12 atoms, 216 k-points, spin-polarised, light settings): 57 s on 4 vCPUs (Intel Xeon)"}, {"method": "r²SCAN+rVV10", "program": "our DFT code", "qualified_as": {"net spin moment": "in its own antiferromagnetic order"}, "notes": ["In our tests, without rVV10, r²SCAN made most magnetic metals' net moments too large, a few by over half. A weak moment can be several times too large, and even a large one may not be real."], "values": {"magnetic order": "antiferromagnetic", "net spin moment": 0.0, "spin moment of Ti": 0.0, "spin moment of Co": 0.98}, "vCPU_hours": 0.51, "longest_run": "Our DFT code, r²SCAN+rVV10 single point (6 atoms, 432 k-points, spin-polarised, light settings): 30 s on 4 vCPUs (Intel Xeon)"}], "hybrid functionals": [{"method": "B3LYP", "program": "our DFT code", "qualified_as": {"magnetic order": "undecided"}, "values": {"magnetic order": "ferrimagnetic", "net spin moment": 0.91, "spin moment of Ti": 0.35, "spin moment of Co": 1.78}, "vCPU_hours": 9.4, "longest_run": "Our DFT code, B3LYP relaxation (6 atoms, 216 k-points, spin-polarised, 6 steps): 14 min on 16 vCPUs (AMD EPYC)", "notes_on_the_results": {"notes": ["Its relaxed structure has space group P-4m2."]}}, {"method": "HSE06", "program": "our DFT code", "qualified_as": {"magnetic order": "its energy against the other sort of order wasn't established"}, "values": {"magnetic order": "ferrimagnetic", "net spin moment": 0.94, "spin moment of Ti": 0.68, "spin moment of Co": 1.81}, "vCPU_hours": 17, "longest_run": "Our DFT code, HSE06 relaxation (6 atoms, 216 k-points, spin-polarised, 6 steps): 25 min on 16 vCPUs (Intel Xeon)"}, {"method": "HSE06+D3", "program": "our DFT code", "qualified_as": {"magnetic order": "undecided", "net spin moment": "in its own antiferromagnetic order"}, "notes": ["In a magnetic alloy or element, HSE06+D3 has several states of the d orbitals, and one of lower symmetry may lie below this one. In our tests in HSE06 one did in four of eight such metals, by 0.04 to 0.21 eV per atom. Opposed spins can themselves lower the symmetry and reach such a state, so the difference between the two orders may be off by as much."], "values": {"magnetic order": "antiferromagnetic", "net spin moment": 0.0, "spin moment of Ti": 0.0, "spin moment of Co": 1.34}, "vCPU_hours": 9.1, "longest_run": "Our DFT code, HSE06+D3 single point (6 atoms, 216 k-points, spin-polarised): 12 min on 16 vCPUs (AMD EPYC)"}, {"method": "HSEsol", "program": "our DFT code", "qualified_as": {"magnetic order": "undecided"}, "notes": ["In a magnetic alloy or element, HSEsol has several states of the d orbitals, and one of lower symmetry may lie below this one. In our tests in HSE06 one did in four of eight such metals, by 0.04 to 0.21 eV per atom. Opposed spins can themselves lower the symmetry and reach such a state, so the difference between the two orders may be off by as much."], "values": {"magnetic order": "ferrimagnetic", "net spin moment": 0.44, "spin moment of Ti": 0.15, "spin moment of Co": 1.72}, "vCPU_hours": 10, "longest_run": "Our DFT code, HSEsol relaxation (6 atoms, 216 k-points, spin-polarised, 4 steps): 19 min on 16 vCPUs (Intel Xeon)"}, {"method": "PBE0", "program": "our DFT code", "qualified_as": {"magnetic order": "undecided"}, "notes": ["In a magnetic alloy or element, PBE0 has several states of the d orbitals, and one of lower symmetry may lie below this one. In our tests in HSE06 one did in four of eight such metals, by 0.04 to 0.21 eV per atom. Opposed spins can themselves lower the symmetry and reach such a state, so the difference between the two orders may be off by as much."], "values": {"magnetic order": "ferrimagnetic", "net spin moment": 1.0, "spin moment of Ti": 0.63, "spin moment of Co": 1.8}, "vCPU_hours": 8.7, "longest_run": "Our DFT code, PBE0 relaxation (6 atoms, 216 k-points, spin-polarised, 5 steps): 7.9 min on 16 vCPUs (AMD EPYC)"}, {"method": "r²SCAN0", "program": "our DFT code", "qualified_as": {"magnetic order": "its energy against the other sort of order wasn't established"}, "values": {"magnetic order": "ferrimagnetic", "net spin moment": 0.99, "spin moment of Ti": 0.79, "spin moment of Co": 1.98}, "vCPU_hours": 11, "longest_run": "Our DFT code, r²SCAN0 relaxation (6 atoms, 216 k-points, spin-polarised, 6 steps): 14 min on 16 vCPUs (AMD EPYC)"}, {"method": "r²SCANh", "program": "our DFT code", "qualified_as": {"magnetic order": "undecided"}, "values": {"magnetic order": "ferrimagnetic", "net spin moment": 0.86, "spin moment of Ti": 0.36, "spin moment of Co": 1.74}, "vCPU_hours": 9.0, "longest_run": "Our DFT code, r²SCANh relaxation (6 atoms, 216 k-points, spin-polarised, 8 steps): 16 min on 16 vCPUs (AMD EPYC)", "notes_on_the_results": {"notes": ["Its relaxed structure has space group P-4m2."]}}]}, "without_a_value": [{"methods": ["r²SCAN in ABINIT", "MS2 in VASP"], "why": "It gave no result. The electrons settled in another state when the bands were calculated."}, {"methods": ["PBE+U in our DFT code"], "why": "Our set-up doesn't run it: PBE+U's Hubbard U and elements' energies were fitted to oxides, and don't hold in an alloy."}, {"methods": ["SCAN in VASP"], "why": "Our set-up doesn't run it."}, {"methods": ["revTPSS in VASP"], "why": "Our set-up doesn't run it."}, {"methods": ["r²SCAN-L in VASP"], "why": "Our set-up doesn't run it."}, {"methods": ["OFR2 in VASP"], "why": "It gave no result. The electrons did not reach self-consistency."}]}